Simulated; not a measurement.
{"formula": "Rb3Nb2AsSe11", "space_group": "Cc", "property": "relaxed structure and ground state", "method": {"name": "HSE06", "program": "VASP 6.6.1", "in_general": "The crystal is relaxed with density functional theory in VASP, a plane-wave PAW code, using HSE06, a hybrid functional with a quarter of exact exchange at short range, with spin. DFT starts from a learned potential's guess (PET-MAD or PET-OMat) where that lies near the starting structure, and from the starting structure too where the guess goes far. A few collinear magnetic orders are tried wherever a moment survives, and the relaxation keeps the starting symmetry unless such an order lowers it. All this is at 0 K, for perfectly ordered crystals, without zero-point energy, spin–orbit coupling, a Hubbard U or long-range dispersion forces. VASP gives the energies, forces and stresses, and our own optimiser moves the atoms and the cell, with the stress corrected for the finite cutoff."}, "values": {"volume_Å3_per_atom": 30.9, "density_g_per_cm3": 4.38, "formation_energy_eV_per_atom": -0.851, "magnetic_order": "none"}, "structure": {"cell": {"a": 15.278, "b": 13.765, "c": 10.104, "beta": 98.6}, "sites": [["Rb", "4a", 0, 0.068, 0], ["Rb", "4a", 0.1124, 0.4196, 0.7563], ["Rb", "4a", 0.2509, 0.0762, 0.6674], ["Nb", "4a", 0.2002, 0.2285, 0.2724], ["Nb", "4a", 0.3852, 0.2968, 0.0888], ["As", "4a", 0.4658, 0.1608, 0.8254], ["Se", "4a", 0.0318, 0.1656, 0.6736], ["Se", "4a", 0.0937, 0.3034, 0.0779], ["Se", "4a", 0.1172, 0.3404, 0.4258], ["Se", "4a", 0.1345, 0.0838, 0.3294], ["Se", "4a", 0.2092, 0.2066, 0.0182], ["Se", "4a", 0.2985, 0.4547, 0.0236], ["Se", "4a", 0.3032, 0.4019, 0.2441], ["Se", "4a", 0.3245, 0.256, 0.4755], ["Se", "4a", 0.3672, 0.1708, 0.294], ["Se", "4a", 0.3998, 0.3162, 0.8352], ["Se", "4a", 0.3993, 0.1096, 0.0176]], "relaxed_in": "HSE06", "starting_structure": "a measured one from the Crystallography Open Database", "before_relaxation": {"space_group": "Cc", "cell": {"a": 15.111, "b": 13.242, "c": 10.041, "beta": 99.77}, "sites": [["Rb", "4a", 0, 0.0679, 0], ["Rb", "4a", 0.1149, 0.4234, 0.7541], ["Rb", "4a", 0.2502, 0.0785, 0.6734], ["Nb", "4a", 0.2013, 0.2259, 0.2726], ["Nb", "4a", 0.3851, 0.2929, 0.0881], ["As", "4a", 0.4683, 0.157, 0.822], ["Se", "4a", 0.0344, 0.1689, 0.6731], ["Se", "4a", 0.0906, 0.3072, 0.0764], ["Se", "4a", 0.1208, 0.3407, 0.4305], ["Se", "4a", 0.131, 0.0796, 0.3308], ["Se", "4a", 0.2054, 0.2043, 0.0143], ["Se", "4a", 0.2986, 0.4602, 0.025], ["Se", "4a", 0.3064, 0.4039, 0.2467], ["Se", "4a", 0.3319, 0.2492, 0.4788], ["Se", "4a", 0.3697, 0.1599, 0.2932], ["Se", "4a", 0.3976, 0.3171, 0.8299], ["Se", "4a", 0.4001, 0.0993, 0.0108]]}}, "measured": ["Measured at an unlisted temperature: a = 15.111 Å, b = 13.242 Å, c = 10.041 Å and β = 99.77° (Do and Kanatzidis, Journal of Alloys and Compounds 381, 41, 2004; COD 1536471). The relaxed volume is 6.1% larger. In the measured cell, the relaxed fractional coordinates put every atom within 0.16 Å of its measured place."], "notes_on_the_results": {"notes": ["Relaxed Rb₃Nb₂AsSe₁₁: space group Cc, 34 atoms in the primitive cell, 30.90 Å³ per atom, 4.38 g/cm³", "Neighbours: Rb1 has 11 Se at 3.49 to 4.23 Å [1 more Se at 4.48 Å]. Rb2 has 11 Se at 3.52 to 4.31 Å and 1 As at 4.12 Å [1 more Se at 4.57 Å]. Rb3 has 10 Se at 3.40 to 4.22 Å and 1 As at 3.62 Å [2 more Se at 4.59 to 4.68 Å]. Nb1 has 7 Se at 2.34 to 2.90 Å [distorted NbSe₇ pentagonal bipyramid]. Nb2 has 7 Se at 2.33 to 2.95 Å [distorted NbSe₇ pentagonal bipyramid]. As has 3 Se (1 at 2.37, 1 at 2.38 and 1 at 2.43 Å) and 2 Rb at 3.62 and 4.12 Å. Se1 and Se4 have 1 Nb at 2.33 to 2.34 Å and 4 Rb at 3.40 to 3.76 Å. Se2 has 1 Se at 2.36 Å, 1 Nb at 2.57 Å (Se–Se–Nb 64°) and 3 Rb (1 at 3.58, 1 at 3.67 and 1 at 4.21 Å). Se3 has 1 As at 2.38 Å, 1 Nb at 2.64 Å (As–Se–Nb 105°) and 2 Rb at 3.52 and 3.72 Å. Se5 has 1 Se at 2.36 Å, 2 Nb at 2.61 and 2.95 Å and 4 Rb at 3.70 to 4.19 Å. Se6 and Se8 have 1 Se at 2.33 to 2.35 Å, 1 Nb at 2.58 to 2.61 Å (Se–Se–Nb 63 to 64°) and 2 Rb at 3.44 to 3.65 Å. Se7 and Se9 have 1 Se at 2.33 to 2.35 Å, 2 Nb at 2.59 to 2.90 Å and 2 Rb at 3.68 to 4.02 Å. Se10 and Se11 have 1 As at 2.37 to 2.43 Å, 1 Nb at 2.62 to 2.69 Å (As–Se–Nb 90 to 93°) and 3 Rb at 3.77 to 4.23 Å. The shortest Nb–Nb distance is 3.72 Å.", "Formation energy: −0.851 eV per atom, from bcc Rb (space group Im-3m), bcc Nb (space group Im-3m), grey As (space group R-3m) and trigonal Se (space group P3_121).", "Magnetism: no moments.", "r²SCAN had relaxed the crystal to 30.53 Å³ per atom.", "Band gap (HSE06): no result, since the search for the band edges couldn't be completed."]}, "run_times": {"this_calculation": ["The learned potential PET-MAD, first guess at the structure, which DFT may not use (34 atoms): 11 s on 4 vCPUs (AMD EPYC).", "The learned potential PET-OMat, finite-difference Hessian to precondition DFT's relaxation, 2 runs (34 atoms): 16 s each on 4 vCPUs (Intel Xeon).", "Our DFT code, r²SCAN relaxation (34 atoms, 32 k-points, 8 steps): 1.8 min on 16 vCPUs (Intel Xeon).", "Our DFT code, r²SCAN relaxation (34 atoms, 1 k-point, 9 steps): 23 s on 4 vCPUs (AMD EPYC)."]}}